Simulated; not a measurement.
{"material": "amorphous Ge₆₀Ta₄₀ oxide", "nominal_atomic_percent": {"Ge": 18.75, "O": 68.75, "Ta": 12.5}, "how_its_cells_were_made": "The learned potential PET-MAD-S 1.6 cooled 6 melts of about 96 atoms (starting temperature 3800 to 4400 K) at 85 to 97 K/ps, with its pressure corrected to DFT's, to 45% of their starting temperature, and then to 300 K in a few ps. VASP, in r²SCAN+rVV10 without spin, then relaxed each glass's atoms and volume at 0 K. Springs kept the hot anions from pairing. So fast a quench leaves more disorder than a real glass has, and the composition may really crystallise or unmix.", "cell": "Number 2 of 6. One cell's values scatter about the glass's.", "atoms_in_the_cell": {"Ge": 18, "O": 66, "Ta": 12}, "structure": {"method": "A learned potential's quench, last relaxed in r²SCAN+rVV10 by our DFT code.", "cubic_cell_side_angstrom": 11.442, "positions_angstrom": {"Ge": [[10.82, 9.73, 7.89], [0.96, 1.05, 4.12], [0.72, 8.35, 0.69], [7.26, 7.19, 1.36], [3.02, 9.63, 1.42], [3.64, 7.01, 5.55], [4.5, 9.76, 6.29], [1.48, 8.47, 3.75], [6.34, 11.3, 4.18], [10.86, 7.28, 5.79], [10.44, 2.37, 9.48], [1.72, 2.54, 7.83], [4.24, 2.16, 4.16], [0.66, 4.51, 5.3], [8.28, 10.8, 6.49], [1.82, 11.15, 6.76], [7.95, 6.16, 4.36], [8.46, 2.41, 6.95]], "O": [[8.11, 3.38, 0.13], [0.29, 11.24, 3.06], [4.32, 3.51, 3.04], [6.26, 10.26, 2.84], [9.11, 2.5, 5.34], [9.55, 3.06, 8.15], [5.71, 1.39, 3.63], [6.77, 0.65, 0.74], [9.26, 7.04, 5.14], [0.61, 6.04, 6.14], [2.66, 1.1, 7.44], [5.39, 11.08, 5.63], [8.1, 0.8, 7.49], [10.73, 3.61, 10.66], [4.09, 11.03, 1.3], [4.48, 8.66, 0.86], [2.85, 10.1, 5.83], [4.82, 8.26, 5.41], [7.94, 11.37, 4.87], [9.42, 11.3, 1.02], [3.58, 6.32, 10.27], [9.18, 9.55, 3.4], [11.37, 2.37, 3.7], [8.19, 4.57, 3.67], [4.2, 5.42, 5.1], [0.59, 1.89, 8.97], [8.66, 6.33, 0.78], [1.83, 4.4, 4.03], [7.02, 3.38, 7.01], [1.14, 6.0, 8.81], [10.57, 4.72, 4.54], [1.1, 9.97, 7.81], [2.71, 1.32, 4.02], [0.61, 0.42, 5.71], [4.44, 6.55, 2.67], [5.91, 6.35, 0.57], [5.64, 10.4, 10.47], [1.57, 9.9, 0.39], [9.5, 1.23, 10.55], [3.03, 6.96, 7.19], [2.62, 9.65, 3.17], [4.66, 9.67, 7.99], [2.33, 7.71, 1.29], [10.63, 8.89, 9.55], [6.79, 5.78, 5.62], [10.14, 4.16, 1.83], [0.19, 8.41, 2.47], [2.68, 3.81, 8.54], [2.96, 5.13, 1.26], [6.31, 7.73, 9.36], [4.6, 2.93, 5.71], [7.26, 7.16, 3.11], [7.32, 9.59, 7.28], [0.26, 7.01, 11.13], [4.82, 5.13, 7.82], [0.33, 8.62, 5.07], [10.48, 9.22, 0.51], [2.4, 7.03, 4.24], [10.43, 11.2, 8.9], [9.69, 5.8, 9.79], [8.68, 1.95, 2.54], [0.93, 3.2, 6.41], [10.7, 7.81, 7.48], [7.14, 8.84, 0.84], [9.89, 10.13, 6.46], [8.13, 10.03, 9.97]], "Ta": [[6.34, 9.41, 8.97], [11.03, 6.91, 9.35], [8.34, 1.55, 0.78], [5.62, 4.44, 6.32], [4.06, 6.7, 0.75], [5.83, 10.3, 0.91], [10.38, 10.13, 2.33], [9.47, 4.68, 0.21], [3.05, 5.67, 8.61], [9.63, 3.29, 3.68], [3.33, 5.08, 3.1], [9.74, 10.51, 10.53]]}}, "density": {"method": "The volume that VASP's r²SCAN+rVV10 gave after the learned potential's quench.", "known_error": "It was 4% from the measured density (root mean square) in 45 oxide glasses and dense films.", "g_per_cm3": 5.03}, "thermal_conductivity": {"method": "Calculated by the harmonic theory of Allen and Feldman, in r²SCAN+rVV10 without spin, by our plane-wave PAW DFT code. That relaxed the cell's atoms again at its volume, to 0.003 eV/Å, and found its force constants by perturbation theory, at 500 eV and Γ. They were interpolated to 4×4×4 wavevectors, with the long-ranged forces of the Born charges. A mode's diffusivity sums its couplings to the others by the heat flux, and we gave that sum's delta function a Gaussian's standard deviation of 1.1 meV, which is four spacings of the lower half of the modes. The modes have Bose–Einstein statistics, and the structure is frozen at every temperature. Anharmonicity, the long free paths of sound waves, any electrons' heat and a film's interfaces are left out.", "known_error": "It usually reads low, and it failed its check on films. For about 55 bulk oxide glasses at room temperature, it gave a median 0.8 of the measured value, and 0.65 to 1.1 for eight in ten. About a quarter of those were measured as diffusivities, which we multiplied by our own heat capacities. For 19 oxide and nitride films the median was 0.8 too, but that range was 0.5 to 1.6, and it predicted the changes between one laboratory's films no better than assuming none. In–Zn and In–Ga–Zn oxides read 0.45 to 0.75, and no oxide of Hf or Zr could be checked. Other temperatures are nearly unchecked, and the cold values can be much lower still, as Si₃N₄'s was at 100 K.", "cautions": ["Some of these results are doubtful; see the notes after them."], "at_300_k_w_per_m_k": 0.529, "along_x_y_and_z_at_300_k_w_per_m_k": [0.546, 0.478, 0.564], "by_temperature_w_per_m_k": {"100 K": 0.319, "150 K": 0.405, "200 K": 0.461, "250 K": 0.5, "300 K": 0.529, "400 K": 0.569, "500 K": 0.593, "600 K": 0.608}, "notes_on_the_results": {"cautions": ["In this cell, some interpolated modes away from Γ are imaginary, and are left out."]}}, "dielectric_response": {"method": "Perturbation theory in r²SCAN+rVV10 by our DFT code, on a shifted 2×2×2 mesh, with the ions' part from the harmonic modes at Γ. One soft mode can dominate that part in a cell.", "known_error": "These weren't themselves checked against measurements. In 356 oxide cells both constants were a median 2% above those of a method in VASP, whose static constant erred by about 25% against measured oxides. That one was 1.6 to 1.8 times too high for five of nine films with much La or Zr, and only 0.4 to 0.6 of the four highest measured constants, those of Nb₂O₅, SrTa₂O₆, LaLuO₃ and a bismuth borate.", "electronic_dielectric_constant": 3.13, "static_dielectric_constant": 8.31, "mean_born_charges_e": {"Ge": 3.62, "O": -1.95, "Ta": 5.32}}, "run_times": ["r²SCAN+rVV10 relaxation, perturbation theory with a field and Allen–Feldman sums in our DFT code (96 atoms): 568 s on 16 vCPUs (AMD EPYC)."]}